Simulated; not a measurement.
{"formula": "Cs2NbI5Br", "space_group": "I4mm", "property": "orbital make-up of the electronic states", "method": {"name": "r²SCAN+rVV10, with Löwdin's projections of the states", "program": "our DFT code", "known_error": "In our tests on 61 crystals, our DFT code and VASP agreed within 0.05 eV on a centre and 1 point on a share nine times in ten, but another choice of orbitals often changes a share by 10 to 60% of itself, and typically moves a centre by 0.1 eV, or by 0.3 for an early metal's d and 0.7 for a metal's p."}, "notes": ["Our DFT code projects the states on free atoms' orbitals, made orthogonal by Löwdin's method, and our own script averages over energy, so counts and shares are approximate.", "A shell's centre is the mean energy of the middle 80% of its filled states, over all its element's atoms, and its marks are the means around their 10% and 90% points. Its count includes its share of the bonds, so a formally empty shell has one too.", "Energies are from the valence-band top, and states are counted down to −17 eV. A shell may have gaps between its marks, so its centre is a mean and needn't be a level. Weight in a distant band can pull a mark far out, and the centre too.", "The shares of the highest filled and the lowest empty state are means over any states that are degenerate with them. Those within 0.3 eV can differ, since a flatter band nearby can outweigh that state.", "The rest of the states lies in shells that aren't named, such as most elements' outer s, or in no orbital, as between the atoms. Most metals' empty p shells aren't projected on, so their neighbours' counts and shares take in part of that weight.", "The empty d shell of Cs isn't projected on, so the other atoms' shares take in part of that weight.", "These states are calculated without spin–orbit coupling, which would split Br 4p, Cs 5p and I 5p.", "The remaining notes are on the crystal's structure and ground state.", "Without a U, the gap in r²SCAN+rVV10 of a compound with moments on an open d shell can be several times too narrow.", "r²SCAN+rVV10 can choose the wrong magnetic order, or give one to a crystal that really has none."], "values": {"filled_shells": {"Cs 5p": {"electrons_per_atom": 6.0, "centre_eV": -8.16, "lower_mark_eV": -8.2, "upper_mark_eV": -8.1}, "Nb 4d": {"electrons_per_atom": 3.8, "centre_eV": -2.99, "lower_mark_eV": null, "upper_mark_eV": -0.1}, "I 5p": {"electrons_per_atom": 5.4, "centre_eV": -2.22, "lower_mark_eV": -3.7, "upper_mark_eV": -1.1}, "Br 4p": {"electrons_per_atom": 5.3, "centre_eV": -3.29, "lower_mark_eV": -4.5, "upper_mark_eV": -1.7}}, "shares_within_0.3_eV_of_the_valence_band_top_percent": {"Nb 4d": 64, "I 5p": 33, "the rest": 4}, "shares_within_0.3_eV_of_the_conduction_band_bottom_percent": {"Nb 4d": 73, "I 5p": 16, "Br 4p": 7, "the rest": 4}, "shares_of_the_highest_filled_state_percent": {"Nb 4d": 61, "I 5p": 37, "the rest": 2}, "shares_of_the_lowest_empty_state_percent": {"Nb 4d": 77, "I 5p": 10, "Br 4p": 7, "the rest": 6}}, "structure": {"cell": {"a": 8.286, "c": 10.782}, "sites": [["Cs", "4b", 0, 0.5, 0], ["Nb", "2a", 0, 0, 0.2457], ["I", "2a", 0, 0, 0.503], ["I", "8c", 0.2419, 0.2419, 0.2501], ["Br", "2a", 0, 0, 0.0112]], "relaxed_in": "r²SCAN+rVV10", "starting_structure": "a calculated one from the Alexandria database"}, "ground_state": {"method": "r²SCAN+rVV10", "program": "our DFT code", "energy_above_hull_meV_per_atom": 0, "magnetic_order": "antiferromagnetic"}, "notes_on_the_results": {"notes": ["Part of Nb 4d lies far down, among the s bands, which pull its lower mark down to −7.1 eV, so that isn't given as a value.", "The highest energy at which Cs 5p holds most of the states is −8.09 eV, and the next band begins 3.20 eV above that."]}, "run_times": {"this_property": ["Our DFT code, r²SCAN+rVV10 single point with density of states (18 atoms, 48 k-points, 245-point k-mesh for the density of states, spin-polarised): 89 s on 16 vCPUs (AMD EPYC)."]}}